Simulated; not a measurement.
{"formula": "NaCa2EuF8", "space_group": "I4/mmm", "property": "relaxed structure and formation energy", "method": {"name": "r²SCAN", "program": "dft", "known_error": "On oxides and halides in our tests, it missed measured formation enthalpies by 0.07 eV per atom and volumes by 1% on average. Its competing phases and elements may have used any of our builds. Put on one zero, their energies agreed within 0.13 meV per atom in nine of ten, but about one magnetic run in fifty ended in another state."}, "notes": ["A learned potential took the relaxation's first steps, and DFT finished it. No distortion of lower symmetry was looked for, except any that an order of spins or orbitals brings, so the crystal may be unstable against one.", "The hull is built from a list of measured and predicted phases of these elements, in the same method. Most of those were relaxed by a learned potential and then loosely by DFT, which in a few left the potential's cell as it was.", "Our list of phases has no other structure of this formula, so none was compared.", "r²SCAN puts Eu's filled 4f levels too high, which narrows the gap of a compound of divalent Eu or closes it, and its volume can be 5% too small. It also binds trivalent Eu too weakly, by about 0.6 eV for each Eu atom beyond its usual error, in our test against measurement.", "Beside the open 4f shell of trivalent Ce, Eu or Yb, the gap in r²SCAN usually opens at the 4f levels, and was 4 to 8 times too narrow in our tests on five oxides.", "r²SCAN can choose the wrong magnetic order, or give one to a crystal that really has none."], "caution": "Some of these results are doubtful; see the notes after them.", "structure": {"cell": {"a": 5.459, "c": 10.897}, "sites": [["Na", "2a", 0, 0, 0], ["Ca", "4d", 0, 0.5, 0.25], ["Eu", "2b", 0, 0, 0.5], ["F", "16m", 0.2432, 0.2432, 0.374]], "relaxed_in": "r²SCAN", "before_relaxation": {"source": "a calculated one, made by putting other elements into a structure from the Materials Project or the Crystallography Open Database and relaxing it with the learned potential PET-OMat", "space_group": "I4/mmm", "cell": {"a": 5.539, "c": 11.063}, "sites": [["Na", "2a", 0, 0, 0], ["Ca", "4d", 0, 0.5, 0.25], ["Eu", "2b", 0, 0, 0.5], ["F", "16m", 0.2433, 0.2433, 0.3733]]}}, "values": {"formation_energy_eV_per_atom": -3.964, "energy_above_hull_meV_per_atom": 0, "cohesive_energy_eV_per_atom": 5.17, "band_gap_eV": 1.1, "gap_is_direct": false, "least_direct_gap_eV": 1.13, "density_g_per_cm3": 4.16, "volume_Å3_per_atom": 13.53, "magnetic_order": "ferromagnetic", "kind_of_order_is_decided_in_this_method": false, "net_moment_μB_per_formula_unit": 6.0, "dimensions_of_bonding": 3, "is_polar": false, "nearest_neighbours_Å": {"Eu–F": 2.33, "Ca–F": 2.36, "Na–F": 2.41}, "neighbours": {"Na": "8 F at 2.41 Å [NaF₈ cube]", "Ca": "8 F at 2.36 Å [CaF₈ cube]", "Eu": "8 F at 2.33 Å [EuF₈ cube]", "F": "1 Eu at 2.33 Å, 2 Ca at 2.36 Å and 1 Na at 2.41 Å"}, "shortest_distances_of_other_pairs_Å": {"Na–Ca": 3.86, "Ca–Eu": 3.86, "Na–Eu": 3.86, "Ca–Ca": 3.86}, "lowest_mixture_of_other_formulas": [{"formula": "CaF2", "space_group": "Fm-3m", "share_of_atoms": 0.5, "formation_energy_eV_per_atom": -4.245, "structure_is_from": "the Materials Project"}, {"formula": "NaEuF4", "space_group": "I4_1/amd", "share_of_atoms": 0.5, "formation_energy_eV_per_atom": -3.683, "structure_is_by_analogy": true}], "energy_above_that_mixture_meV_per_atom": -1}, "notes_on_the_results": {"notes": ["Another state ties with parallel spins, which are shown by convention.", "The lowest orders that were compared lie within 1 meV per magnetic atom of each other, so in this method the crystal would order only below about 10 K, if at all, unless other pairs of spins couple more strongly.", "Through its 8 F, Na shares edges with 8 Ca and 4 Eu. Through its 8 F, Ca shares edges with 4 Na, 4 Ca and 4 Eu. Through its 8 F, Eu shares edges with 4 Na and 8 Ca.", "The formation energy is relative to bcc Na, fcc Ca, distorted bcc Eu (antiferromagnetic in r²SCAN) and F₂ molecules.", "Its Eu has a moment of about 6 μB, which marks it as trivalent, or nearly so. The real trivalent ion has no moment in its ground state, since its orbital moment, which is left out here, cancels its spin. r²SCAN also puts its one empty majority-spin 4f level at or just above the Fermi level, which closes any real gap or makes it far too narrow.", "The magnetic order is undecided, since the lowest states are too close to rank with confidence.", "The gap depends on the order: in r²SCAN and on the same k-points, another state, with opposed spins and no net moment, has a gap that is 0.06 eV wider.", "The band gap is indirect, from the zone-boundary point k = (0.5, 0, 0.5) to the zone-boundary point k = (0.5, 0.5, 0.5). Both edges of the gap belong to the majority spin. The least direct gap within one spin lies at the zone-boundary point k = (0.5, 0.5, 0). Here k is in the reciprocal axes of the conventional cell."]}, "run_times": {"relaxation_and_ground_state": ["r²SCAN single point, 9 runs (spin-polarised): from 6 s (12 atoms, 64 k-points, light settings) to 21 s (24 atoms, 32 k-points, light settings) on 4 vCPUs, summing to 1.8 min.", "r²SCAN single point (24 atoms, 128 k-points, spin-polarised): 13 s on 16 vCPUs (AMD EPYC).", "r²SCAN relaxation (12 atoms, 75 k-points, spin-polarised, 6 steps): 18 s on 4 vCPUs (Intel Xeon).", "r²SCAN single point with band energies, 2 runs (12 atoms, 256 k-points, spin-polarised): 11 s (bands at 61 k-points) and 11 s (bands at 43 k-points) on 16 vCPUs (AMD EPYC).", "Together these used 18 vCPU-minutes."]}}